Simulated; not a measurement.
{"formula": "CrMoO4F", "space_group": "P4/nmm", "property": "magnetic ordering temperature, exchange couplings and magnons", "method": {"name": "r²SCAN+U (U = 1 eV on Cr and 2.7 eV on Mo) fit to collinear orders' energies, with a classical Monte Carlo", "program": "The DFT code and UppASD 6.0.2", "known_error": "On oxides and fluorides with a U it was mostly too low, and came within a quarter of the measured ordering temperature for 7 of 9 in our first test but only 1 of 11 in a second, where it gave 0.1 to 2 times the measured one, and it was far too high for a ferromagnetic iodide."}, "notes": ["The couplings are from the energies of collinear orders, with the relaxed crystal held. 14 runs were made, in cells of up to 28 atoms. The k-meshes have 24 to 48 points.", "The Curie–Weiss temperature is much rougher than an ordering temperature, and can have the wrong sign where couplings compete.", "A coupling's neighbours are the number of such pairs that an atom of its first site has, on average.", "With the same couplings, quantum spins S would have mean-field and Curie–Weiss temperatures (S + 1)/S times as large as these classical ones.", "With a U the couplings and magnons may still be too strong. Classical spins order too low, which can hide that in the temperature.", "The remaining notes are on the crystal's structure and ground state.", "In our tests on oxides, the gap in r²SCAN with a U missed measured ones by 0.5 eV on average, and was about as often too wide as too narrow.", "r²SCAN+U can choose the wrong magnetic order, or give one to a crystal that really has none."], "values": {"neel_temperature_K": 39, "mean_field_temperature_K": 68, "curie_weiss_temperature_K": -87, "model_keeps_the_order": true, "magnon_bandwidth_meV": 13, "fastest_magnon_speed_km_per_s": 6.3, "mean_spins_with_what_they_induce_μB": {"Cr": 3.0}, "chief_couplings": [{"pair": "Cr–Cr", "distance_Å": 3.94, "neighbours": 2, "spins": "opposed", "J_meV": -6.35}, {"pair": "Cr–Cr", "distance_Å": 5.21, "neighbours": 4, "spins": "half opposed", "J_meV": -1.05}, {"pair": "Cr–Cr", "distance_Å": 5.21, "neighbours": 4, "spins": "half opposed", "J_meV": -0.16}, {"pair": "Cr–Cr", "distance_Å": 6.82, "neighbours": 4, "spins": "opposed", "J_meV": -1.24}, {"pair": "Cr–Cr", "distance_Å": 7.88, "neighbours": 8, "spins": "parallel", "J_meV": -0.01}]}, "structure": {"origin_choice": 2, "cell": {"a": 6.824, "c": 3.941}, "sites": [["Cr", "2c", 0.25, 0.25, 0.252], ["Mo", "2a", 0.75, 0.25, 0], ["O", "8i", 0.25, 0.5352, 0.2492], ["F", "2c", 0.25, 0.25, 0.7513]], "relaxed_in": "r²SCAN+U (U = 1 eV on Cr and 2.7 eV on Mo)", "starting_structure": "a calculated one from the Open Quantum Materials Database"}, "ground_state": {"method": "r²SCAN+U", "program": "dft", "energy_above_hull_meV_per_atom": 21, "magnetic_order": "antiferromagnetic"}, "notes_on_the_results": {"notes": ["They are fitted to E = −Σ J e·e over pairs of unit vectors, so a positive J favours parallel spins. There are 5 couplings, out to 7.9 Å, which take in those of longer bonds. The fit has no separate term for 2 bonds within that reach. The fit misses the energies by 0.04 meV per spin, where those energies span 20 meV per spin.", "All of one atom's couplings add up to: Cr +17.5 meV. In such a sum each counts as positive where it favours this order. In the model, parallel spins lie 20 meV per spin above this order, with the structure held.", "In the model this order is stable against every small turn, so no spiral, canting or other order lies lower.", "The magnons are from linear spin-wave theory without anisotropy. The lowest branch's long waves travel at up to 5.5 km/s. Another branch, with little or no gap, reaches 6.3 km/s, by the same theory in our own scripts. The second is taken as the magnons' speed."]}, "run_times": {"this_property": ["r²SCAN+U single point, 13 runs (spin-polarised): from 14 s (14 atoms, 48 k-points) to 56 s (28 atoms, 3×3×3 k-mesh) on 4 vCPUs (AMD EPYC), summing to 7.5 min.", "r²SCAN+U single point (28 atoms, 36 k-points, spin-polarised): 13 s on 16 vCPUs (AMD EPYC).", "UppASD, classical Heisenberg Monte Carlo temperature scan with the model's ground state and spin waves (4 spins and 44 couplings per cell, supercells of some thousands of spins): 19 s on 16 vCPUs (AMD EPYC).", "Together these used 39 vCPU-minutes."]}}